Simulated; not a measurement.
{"formula": "CoAuSb2", "space_group": "P-3m1", "property": "magnetic ground state among collinear orders", "method": {"name": "r²SCAN", "program": "dft", "known_error": "On metals of V to Ni other than oxides and halides in our tests, it told rightly whether a magnet has a net moment or is an antiferromagnet in 82 of 96, made strong magnets' net moments 14% too large on average, and gave moments to 13 of 22 that have no magnetic order. Its competing phases and elements may have used any of our builds. Put on one zero, their energies agreed within 0.13 meV per atom in nine of ten, but about one magnetic run in fifty ended in another state."}, "notes": ["The moments are spins alone, and a site's is that within a sphere whose radius is about 0.4 of its atom's shortest bond.", "The values with spin–orbit coupling rest on a further run, with no atom moved and the spins started along c. All the others leave it out.", "Moments that are too large can reverse the polarisation's sign, as they do in iron.", "r²SCAN puts the magnetic metals Cr, Fe and Co too low in energy beside many of their compounds, so one that has been made can seem unstable, most of all where that element is among its competing phases.", "In our tests r²SCAN made most magnetic metals' net moments too large, a few by over half. A weak moment can be several times too large, and even a large one may not be real."], "caution": "Some of these results are doubtful; see the notes after them.", "structure": {"cell": {"a": 4.12, "c": 5.422}, "sites": [["Co", "1a", 0, 0, 0], ["Au", "1b", 0, 0, 0.5], ["Sb", "2d", "1/3", "2/3", 0.1985]], "relaxed_in": "r²SCAN", "starting_structure": "a calculated one, made by putting other elements into a structure from the Materials Project or the Crystallography Open Database and relaxing it with the learned potential PET-OMat"}, "values": {"magnetic_order": "ferromagnetic", "kind_of_order_is_decided_in_this_method": false, "net_moment_μB_per_formula_unit": 0.61, "magnetisation_T": 0.089, "site_moments_μB": {"Co": 0.63}, "spin_polarisation_at_fermi_level_percent": -12, "with_spin_orbit": {"sizes_of_spin_moments_μB": {"Co": 0.62}, "net_spin_moment_μB_per_formula_unit": 0.6}, "without_it_on_the_same_k_points": {"sizes_of_spin_moments_μB": {"Co": 0.64}, "net_spin_moment_μB_per_formula_unit": 0.61}, "list_of_orders": [{"order": "parallel spins", "energy_meV_per_magnetic_atom": 0}, {"order": "spins opposed in none of the Co–Co pairs at 4.12 Å, all at 5.42 Å and none at 7.13 Å", "energy_meV_per_magnetic_atom": 1.4}, {"order": "spins opposed in 2/3 of the Co–Co pairs at 4.12 Å, all at 5.42 Å and 2/3 at 7.13 Å (0.8 μB on Co)", "energy_meV_per_magnetic_atom": 7.0}, {"order": "spins opposed in 2/3 of the Co–Co pairs at 4.12 Å, none at 5.42 Å and 1/3 at 7.13 Å", "energy_meV_per_magnetic_atom": 11.4}]}, "ground_state": {"method": "r²SCAN", "program": "dft", "energy_above_hull_meV_per_atom": 89}, "notes_on_the_results": {"notes": ["By their coarse meshes of k-points, the list's energies can be several meV off.", "The polarisation is averaged over about 0.1 eV, and is negative since it favours the minority spin.", "The magnetic order is undecided, since the lowest states are too close to rank with confidence. One of them has opposed spins and no net moment, and the values are for another.", "This is the lowest state found from eight collinear starts. The list's distances and energies, per Co, are from rougher runs with fewer k-points, on the structure relaxed from parallel spins. With the two compared states relaxed and with the full k-points, the best other state (spins opposed in 2/3 of the pairs at 4.12 Å, all at 5.42 Å and 2/3 at 7.13 Å) lies 1.6 meV per Co higher. The list leaves out further states, from +11.4 up."]}}